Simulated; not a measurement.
{"formula": "Cs2RbSn2F7", "space_group": "C2/m", "property": "refractive index and optical absorption", "method": {"name": "r²SCAN by independent particles, moved to HSE06's gap, without excitons, local fields, phonons or spin–orbit coupling", "program": "dft", "known_error": "In our tests on 54 crystals with direct gaps over 1.2 eV, it missed the refractive index measured below the gap by 3% on average, while Abbe numbers were about a quarter too high, and absorption near the edge was often only half the measured."}, "notes": ["The onsets rest on HSE06's gap, which is too narrow in such halides, and leave out excitons, which lower a real edge and so take back part of that error. In our tests on five, that gap lay from 1.5 eV under the measured edge of absorption to 0.3 above it.", "Coordinates of k are in the reciprocal axes of the conventional cell.", "The remaining notes are on the crystal's structure and ground state.", "The gap of a halide in r²SCAN is typically 25 to 35% too narrow, by our tests."], "structure": {"cell": {"a": 7.002, "b": 7.092, "c": 11.57, "beta": 102.77}, "sites": [["Cs", "4i", 0.1582, 0, 0.3582], ["Rb", "2a", 0, 0, 0], ["Sn", "4i", 0.4185, 0, 0.8015], ["F", "2b", 0, 0.5, 0], ["F", "4i", 0.2365, 0, 0.6128], ["F", "8j", 0.22, 0.1988, 0.8304]], "relaxed_in": "r²SCAN", "starting_structure": "a calculated one from the Alexandria database"}, "values": {"refractive_index_at_long_wavelengths": 1.62, "electronic_permittivity": 2.62, "refractive_index_at_589_nm": 1.65, "refractive_index_at_589_nm_by_polarisation": {"at 3° from a": 1.62, "along b": 1.67, "nearly perpendicular to the ab plane": 1.67}, "birefringence_at_long_wavelengths": 0.035, "birefringence_at_589_nm": 0.043, "abbe_number": 25, "onset_of_direct_absorption_at_1_per_μm_eV": 4.43, "onset_above_band_gap_eV": 0.19, "onset_of_direct_absorption_at_10_per_μm_eV": 4.88, "direct_absorption_at_589_nm_per_μm": 0, "efficiency_of_an_ideal_solar_cell_0.5_μm_thick_by_direct_absorption_percent": 0.0}, "ground_state": {"method": "r²SCAN", "program": "dft", "energy_above_hull_meV_per_atom": 66, "magnetic_order": "none"}, "notes_on_the_results": {"notes": ["Every transition is moved up by 0.65 eV, which makes the least direct gap 4.43 eV, as in HSE06. The band gap in HSE06 is 4.24 eV, and without phonons nothing is absorbed between the two.", "The transition across r²SCAN's least direct gap, at the zone-boundary point k = (1, 0, −0.5), is allowed: its Kane energy 2|p|²/m is 1.47 eV, as a mean over polarisations.", "Some polarisation reaches 1 per μm at 4.43 eV, and at 4.86 eV all of them do, a spread of 0.43 eV. The first polarisation lies along b and the last at 31° from a, 90° apart.", "Up to 11 eV, the mean ε₂, smoothed by 0.1 eV, has peaks of 2.7 at 5.6 eV and 1.6 at 9.2 eV."]}, "run_times": {"this_property": ["HSE06 single point with band energies (12 atoms, 30 k-points, bands at 4 k-points): 14 s on 16 vCPUs (Intel Xeon).", "r²SCAN single point with independent-particle optics (12 atoms, 64 k-points, 105 bands, k·p interpolation between the k-points): 83 s on 4 vCPUs (Intel Xeon).", "r²SCAN single point with independent-particle optics (12 atoms, 64 k-points, 1 k-point for the optics, 27 empty bands): 30 s on 4 vCPUs (Intel Xeon).", "Together these used 11 vCPU-minutes."]}}